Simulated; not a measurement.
{"formula": "KHI", "space_group": "R3m", "property": "electric field gradients and quadrupole couplings", "method": {"name": "r²SCAN+rVV10", "program": "dft", "known_error": "In our tests on 74 crystals, 83 quadrupole couplings of various elements lay typically 10% from the measured ones, and within 25% four times in five, though small ones can be far off."}, "notes": ["The gradients are for atoms at rest. Vzz is the tensor's principal value of largest size. A coupling is the size of eQVzz/h, for the isotope's tabulated quadrupole moment Q (Stone, IAEA, INDC(NDS)-0833, 2021). A site's number counts its element's sites in the structure's order.", "Spin–orbit coupling is left out, which can move the gradients at and beside I. In our tests it moved some heavy elements' by next to nothing, and Bi's in Bi₂Se₃ by over half.", "Our tests had no ²H.", "The remaining notes are on the crystal's structure and ground state.", "The gap in r²SCAN+rVV10 is typically 20 to 30% too narrow, by our tests.", "With spin–orbit coupling a gap in r²SCAN+rVV10 is usually too narrow, so it needn't be nearer the real one than the gap without."], "values": {"sites": {"K1": {"Vzz_1e21_V_per_m2": -0.178, "asymmetry": 0.0, "isotope": "39K", "quadrupole_coupling_size_MHz": 0.26, "highest_NQR_line_MHz": 0.13}, "K2": {"Vzz_1e21_V_per_m2": -0.099, "asymmetry": 0.0, "isotope": "39K", "quadrupole_coupling_size_MHz": 0.144, "highest_NQR_line_MHz": 0.072}, "H1": {"Vzz_1e21_V_per_m2": 3.02, "asymmetry": 0.0, "isotope": "2H", "quadrupole_coupling_size_MHz": 0.208, "highest_NQR_line_MHz": 0.156}, "H2": {"Vzz_1e21_V_per_m2": 2.99, "asymmetry": 0.0, "isotope": "2H", "quadrupole_coupling_size_MHz": 0.207, "highest_NQR_line_MHz": 0.155}, "I1": {"Vzz_1e21_V_per_m2": -0.54, "asymmetry": 0.0, "Vzz_axis": "along c", "isotope": "127I", "quadrupole_coupling_size_MHz": 8.95, "highest_NQR_line_MHz": 2.68}, "I2": {"Vzz_1e21_V_per_m2": 0.099, "asymmetry": 0.0, "Vzz_axis": "along c", "isotope": "127I", "quadrupole_coupling_size_MHz": 1.64, "highest_NQR_line_MHz": 0.492}}}, "structure": {"cell": {"a": 4.875, "c": 25.907}, "sites": [["K", "3a", 0, 0, 0], ["K", "3a", 0, 0, 0.1683], ["H", "3a", 0, 0, 0.3214], ["H", "3a", 0, 0, 0.3503], ["I", "3a", 0, 0, 0.5817], ["I", "3a", 0, 0, 0.754]], "relaxed_in": "r²SCAN+rVV10", "starting_structure": "a calculated one from the Alexandria database"}, "ground_state": {"method": "r²SCAN+rVV10", "program": "dft", "energy_above_hull_meV_per_atom": 7, "magnetic_order": "none"}, "notes_on_the_results": {"notes": ["By Löwdin's projections, I1's p orbital along the axis of Vzz holds 1.92 electrons, and the two across it 1.92 each on average; I2's p orbital along the axis of Vzz holds 1.91 electrons, and the two across it 1.92 each on average. These counts move charge from anions to cations, so they compare only between sites with like neighbours, and to about 0.03 electron. In our tests an imbalance of under 0.2 electron followed the gradient poorly."]}, "run_times": {"this_property": ["r²SCAN+rVV10 single point with electric field gradients (6 atoms, 256 k-points): 18 s on 4 vCPUs (Intel Xeon).", "r²SCAN+rVV10 single point (6 atoms, 256 k-points): 22 s on 4 vCPUs (Intel Xeon).", "Together these used 2.7 vCPU-minutes."]}}